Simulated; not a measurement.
{"material": "amorphous SiO₂/largely crystalline HfO₂ with an oxide layer of 50% Mo and 50% Y", "family": "dipole layers between amorphous silica and largely crystalline hafnia", "design": {"dopant": "Y", "codopant": "Mo", "share": 50}, "added_cations_1e14_per_cm2": {"Mo": 3.63, "Y": 3.63}, "method": "Learned potentials made this structure. NEP89 quenched the two films, and PET-MAD relaxed them, and then, with every mass set to 25 u, melted the middle of the stack at 5000 K, held it at 3200 K for 4.5 ps, cooled it to 1400 K in 9 ps and then to 100 K, and relaxed it. r²SCAN at 500 eV (PAW, Γ point, dipole correction) then relaxed it for up to 12 steps, towards 0.12 eV/Å. Atoms tagged 0 stayed where the potentials put them, and those tagged 2 moved as one body. The undoped stacks' and crystalline oxides' values were calculated beforehand in the DFT code, with the same PAW files. A threshold shift is the vacuum step of a blank, which is the same stack with a layer of HfO₂, less this stack's.", "check_against_measurements": "This method missed its check: for six elements, differences between mean shifts were 0.32 V off, where 0.25 was allowed and predicting no change gives 0.44. That supports a large change's direction, and not its size. The other quantities are unchecked. No measured shift was compared for Mo. Measured with Y alone, in other stacks: −0.14 V for 0.1 nm of its oxide, and −0.22 V for 0.7 nm (Zheng et al., IEEE Transactions on Electron Devices, 2022).", "limits": "There is no silicon channel, gate metal or fixed charge, and the layer was put at the interface by hand. The potentials have no explicit long-range electrostatics. PET-MAD's energies favour large dipoles more than r²SCAN's do, so it probably exaggerates differences between layers. The slab's free faces can set its gap. The melt's height is fixed by an assumed volume for each oxide, which the added thickness mostly repeats.", "note": "This is one small glass. Its step scatters from glass to glass by 0.6 to 1.2 V, depending on the layer, so only the mean of many is a prediction. A state's shares are as the DFT code divides it among the atoms, and another division would give other shares.", "zero_of_the_shifts": "The blank only adds HfO₂ to HfO₂, which should shift nothing, yet its vacuum step lies 0.26 ± 0.05 V from that of the stack with no layer, for an unknown cause. So the zero of these shifts is unsure by about that much, and those from the blank were mostly more negative than the measured ones. This layer's mean shift is negative from the blank and positive from the stack with no layer, so the calculation doesn't show which way it moves a threshold.", "threshold_shift_of_all_cells_V": {"mean": -0.226, "standard_error": 0.074, "cells": 128, "mean_from_the_stack_with_no_layer": 0.039}, "r2SCAN": {"vacuum_step_hafnia_less_silica_eV": -0.7, "slab_gap_eV": 1.794, "highest_filled_state_shares": {"O": 0.95, "Si": 0.0, "Hf": 0.05, "Mo": 0.0, "Y": 0.0}, "lowest_empty_state_shares": {"O": 0.37, "Si": 0.0, "Hf": 0.02, "Mo": 0.59, "Y": 0.01}, "threshold_shift_V": -0.638, "largest_force_left_eV_per_angstrom": 0.069, "dopants": {"Mo": {"effective_coordination_number": 4.02, "oxygen_bond_angstrom": 1.802, "share_of_its_oxygens_on_Si": 0.21, "share_of_its_oxygens_on_Hf": 0.53}, "Y": {"effective_coordination_number": 5.73, "oxygen_bond_angstrom": 2.282, "share_of_its_oxygens_on_Si": 0.48, "share_of_its_oxygens_on_Hf": 0.33}}, "Si_O_Si_bridges": 43, "oxygens_on_one_Si": 10, "O_O_bonds": 0}, "structure_from_the_learned_potentials": {"cell_angstrom": [10.5, 10.5, 30.0], "elements": "O Si O O O O Si O O O Si O O O Si O O Si O Si O Si O O O Si O Si Si O Si Si O O O O Si O O O O O Si O O O O O Si Si Si Si O O O O O O O O Si O O Si Si Si O O Si O Si O Hf O O O Hf Hf Hf O O O Hf Hf O O O Hf Hf O O Hf O O O O Hf O O Hf Hf Hf O O O O O O Hf O Hf O O O O O Hf O Hf Hf O Hf O Hf O O O O O O Hf O Hf O O O O O Hf Hf O O O O O O O O Mo O Y Y O Mo O O O O Mo Y O O Y O Mo O O O O O", "tags": "10101111011001011011101010001011110111000010000100101010010000010110110022222221112212211212111112211222112221112121212121212121221122121211121111111111111111111111111111", "positions_angstrom": [[5.862, 4.043, 15.055], [9.276, 6.598, 8.724], [2.211, 8.399, 12.481], [2.996, 5.014, 5.007], [6.972, 1.837, 11.25], [7.728, 8.768, 12.387], [9.924, 5.897, 11.39], [8.532, 10.377, 10.491], [1.563, 6.036, 6.738], [8.826, 6.329, 10.269], [1.296, 9.615, 11.915], [9.256, 2.443, 7.292], [2.486, 1.594, 8.732], [6.391, 1.839, 16.628], [8.118, 1.306, 7.181], [6.448, 7.225, 14.108], [5.221, 9.188, 13.486], [5.619, 5.34, 8.278], [3.547, 1.09, 10.999], [2.824, 0.359, 9.726], [8.119, 3.356, 13.091], [3.418, 9.474, 7.261], [2.889, 2.7, 13.156], [8.483, 7.932, 8.206], [4.101, 2.308, 15.41], [4.455, 5.193, 5.71], [5.246, 6.572, 5.348], [1.819, 4.564, 6.075], [5.74, 2.416, 15.304], [4.248, 5.209, 7.368], [2.419, 1.797, 11.951], [0.176, 3.145, 10.111], [0.856, 2.957, 17.595], [10.398, 4.419, 11.038], [0.328, 7.123, 8.671], [5.722, 7.353, 11.521], [8.758, 9.946, 12.036], [1.284, 2.35, 10.966], [0.644, 3.569, 8.579], [4.739, 2.2, 7.424], [10.146, 8.079, 6.297], [4.772, 8.794, 6.686], [6.296, 8.19, 12.784], [6.522, 4.073, 7.759], [7.016, 1.912, 6.147], [3.622, 9.763, 8.864], [6.17, 6.789, 7.806], [6.224, 1.689, 13.902], [5.922, 2.996, 6.668], [5.887, 7.631, 6.433], [7.992, 1.358, 10.076], [8.675, 8.676, 6.78], [1.558, 10.026, 10.37], [8.685, 10.321, 6.829], [9.307, 2.308, 10.019], [0.257, 4.085, 5.972], [2.465, 3.141, 6.596], [9.398, 5.988, 12.944], [2.119, 8.528, 7.114], [7.323, 1.287, 8.595], [10.026, 3.853, 7.425], [3.101, 0.407, 6.528], [5.366, 3.873, 5.408], [4.918, 5.939, 11.326], [0.922, 7.451, 7.177], [7.444, 1.946, 12.841], [5.247, 4.998, 12.597], [9.201, 5.213, 7.825], [2.029, 6.813, 12.106], [5.339, 5.33, 9.87], [3.167, 1.871, 7.276], [7.318, 8.254, 5.943], [9.72, 2.388, 23.463], [8.365, 9.392, 24.924], [3.114, 5.888, 24.933], [8.364, 5.887, 24.925], [9.733, 5.886, 23.456], [7.063, 4.135, 24.562], [9.732, 9.389, 23.455], [4.13, 9.294, 21.404], [3.05, 9.498, 19.084], [0.654, 1.78, 15.062], [1.818, 7.637, 24.563], [7.07, 7.638, 24.555], [4.589, 3.882, 19.079], [8.306, 0.652, 22.973], [5.915, 2.39, 24.991], [8.667, 5.079, 17.539], [3.596, 0.567, 20.752], [3.056, 4.13, 22.982], [9.68, 2.5, 21.362], [1.81, 0.64, 24.57], [6.705, 4.746, 17.758], [1.754, 0.989, 19.931], [6.944, 5.877, 20.819], [1.041, 4.945, 15.693], [8.111, 4.364, 20.951], [0.662, 2.388, 24.993], [5.585, 4.135, 23.178], [4.884, 5.711, 17.996], [0.143, 2.544, 19.69], [4.48, 5.888, 23.461], [0.337, 4.135, 23.18], [5.925, 5.893, 24.983], [4.128, 5.888, 21.404], [6.885, 2.785, 20.861], [3.069, 7.64, 22.979], [5.584, 0.642, 23.179], [4.468, 2.389, 23.47], [5.332, 0.836, 19.874], [8.741, 9.826, 18.336], [10.371, 0.9, 18.461], [5.926, 9.386, 24.985], [3.683, 6.786, 14.36], [5.595, 7.639, 23.167], [1.973, 0.414, 16.926], [7.063, 0.641, 24.562], [1.489, 7.741, 20.442], [4.48, 9.39, 23.463], [1.831, 4.76, 17.766], [3.106, 2.391, 24.951], [3.422, 7.57, 20.568], [8.307, 4.129, 22.974], [3.422, 4.196, 20.678], [0.673, 5.891, 24.987], [9.743, 5.752, 21.238], [3.114, 9.391, 24.935], [3.999, 2.425, 21.399], [0.336, 0.642, 23.18], [3.055, 0.652, 22.984], [7.043, 0.697, 21.084], [0.384, 8.9, 18.073], [1.812, 4.135, 24.57], [8.357, 2.39, 24.942], [1.806, 0.444, 12.771], [0.347, 7.638, 23.17], [0.22, 5.85, 18.105], [8.32, 7.64, 22.969], [7.028, 7.73, 19.943], [10.28, 7.018, 19.805], [9.171, 8.696, 20.023], [0.672, 9.385, 24.986], [7.961, 0.855, 19.34], [1.607, 5.786, 13.325], [10.25, 9.367, 12.241], [3.656, 9.364, 15.504], [8.989, 3.098, 16.382], [6.814, 9.276, 21.169], [4.696, 8.013, 15.021], [1.624, 3.886, 19.851], [2.744, 0.825, 14.829], [7.282, 5.134, 13.828], [9.192, 0.304, 16.436], [0.092, 6.016, 14.634], [0.697, 6.868, 11.205], [3.003, 5.909, 19.045], [3.308, 6.233, 11.328], [5.263, 7.242, 16.523], [1.542, 10.186, 18.439], [6.329, 2.529, 18.628], [8.931, 5.664, 15.503], [8.435, 6.592, 18.746], [3.71, 4.432, 14.353], [3.514, 5.008, 16.634], [10.162, 1.813, 16.498], [9.002, 3.738, 19.088], [5.115, 7.308, 19.306], [0.39, 7.595, 15.097], [8.525, 0.716, 13.007], [7.151, 8.834, 18.199]]}, "structure_after_r2SCAN": {"cell_angstrom": [10.5, 10.5, 30.0], "elements": "O Si O O O O Si O O O Si O O O Si O O Si O Si O Si O O O Si O Si Si O Si Si O O O O Si O O O O O Si O O O O O Si Si Si Si O O O O O O O O Si O O Si Si Si O O Si O Si O Hf O O O Hf Hf Hf O O O Hf Hf O O O Hf Hf O O Hf O O O O Hf O O Hf Hf Hf O O O O O O Hf O Hf O O O O O Hf O Hf Hf O Hf O Hf O O O O O O Hf O Hf O O O O O Hf Hf O O O O O O O O Mo O Y Y O Mo O O O O Mo Y O O Y O Mo O O O O O", "tags": "10101111011001011011101010001011110111000010000100101010010000010110110022222221112212211212111112211222112221112121212121212121221122121211121111111111111111111111111111", "positions_angstrom": [[6.011, 4.106, 15.045], [9.276, 6.598, 8.724], [2.306, 8.448, 12.464], [2.996, 5.014, 5.007], [6.987, 1.811, 11.248], [7.871, 8.728, 12.276], [10.024, 5.939, 11.377], [8.654, 10.434, 10.472], [1.563, 6.036, 6.738], [8.881, 6.337, 10.282], [1.38, 9.669, 11.938], [9.256, 2.443, 7.292], [2.486, 1.594, 8.732], [6.515, 1.917, 16.623], [8.118, 1.306, 7.181], [6.59, 7.241, 14.037], [5.386, 9.216, 13.38], [5.619, 5.34, 8.278], [3.599, 1.125, 10.97], [2.852, 0.375, 9.726], [8.179, 3.348, 13.054], [3.418, 9.474, 7.261], [3.009, 2.768, 13.106], [8.483, 7.932, 8.206], [4.209, 2.434, 15.416], [4.455, 5.193, 5.71], [5.246, 6.572, 5.348], [1.819, 4.564, 6.075], [5.851, 2.491, 15.312], [4.248, 5.209, 7.368], [2.488, 1.853, 11.93], [0.201, 3.168, 10.121], [1.087, 3.088, 17.564], [10.506, 4.464, 11.03], [0.328, 7.123, 8.671], [5.844, 7.347, 11.453], [8.848, 9.968, 12.014], [1.302, 2.349, 10.97], [0.644, 3.569, 8.579], [4.739, 2.2, 7.424], [10.146, 8.079, 6.297], [4.772, 8.794, 6.686], [6.44, 8.184, 12.706], [6.522, 4.073, 7.759], [7.016, 1.912, 6.147], [3.622, 9.763, 8.864], [6.17, 6.789, 7.806], [6.264, 1.728, 13.906], [5.922, 2.996, 6.668], [5.887, 7.631, 6.433], [8.021, 1.383, 10.072], [8.675, 8.676, 6.78], [1.593, 10.06, 10.385], [8.685, 10.321, 6.829], [9.293, 2.393, 10.034], [0.257, 4.085, 5.972], [2.465, 3.141, 6.596], [9.532, 6.016, 12.934], [2.119, 8.528, 7.114], [7.323, 1.287, 8.595], [10.026, 3.853, 7.425], [3.101, 0.407, 6.528], [5.366, 3.873, 5.408], [5.005, 5.954, 11.315], [0.922, 7.451, 7.177], [7.475, 1.945, 12.831], [5.338, 5.031, 12.59], [9.201, 5.213, 7.825], [2.125, 6.873, 12.065], [5.373, 5.302, 9.865], [3.167, 1.871, 7.276], [7.318, 8.254, 5.943], [9.971, 2.556, 23.431], [8.616, 9.56, 24.891], [3.366, 6.056, 24.901], [8.616, 6.055, 24.893], [9.984, 6.055, 23.424], [7.315, 4.303, 24.53], [9.984, 9.557, 23.422], [4.361, 9.46, 21.366], [3.285, 9.673, 19.027], [0.843, 1.942, 15.012], [2.069, 7.806, 24.531], [7.321, 7.806, 24.522], [4.838, 4.04, 19.056], [8.558, 0.82, 22.941], [6.166, 2.558, 24.959], [8.899, 5.234, 17.527], [3.82, 0.732, 20.725], [3.308, 4.298, 22.95], [9.951, 2.662, 21.331], [2.062, 0.808, 24.538], [6.941, 4.903, 17.707], [1.973, 1.141, 19.897], [7.196, 6.024, 20.717], [1.253, 5.045, 15.667], [8.368, 4.524, 20.924], [0.914, 2.556, 24.96], [5.837, 4.304, 23.146], [5.114, 5.863, 17.962], [0.387, 2.697, 19.657], [4.732, 6.056, 23.428], [0.588, 4.304, 23.148], [6.176, 6.061, 24.951], [4.38, 6.053, 21.37], [7.145, 2.946, 20.834], [3.32, 7.808, 22.947], [5.836, 0.81, 23.146], [4.72, 2.557, 23.438], [5.558, 1.002, 19.862], [8.978, 9.983, 18.306], [10.583, 1.056, 18.429], [6.177, 9.555, 24.952], [3.828, 6.876, 14.341], [5.847, 7.808, 23.134], [2.153, 0.561, 16.875], [7.315, 0.809, 24.53], [1.74, 7.892, 20.386], [4.731, 9.558, 23.43], [2.073, 4.892, 17.76], [3.358, 2.559, 24.919], [3.672, 7.73, 20.536], [8.559, 4.297, 22.942], [3.671, 4.358, 20.658], [0.925, 6.06, 24.955], [9.998, 5.92, 21.193], [3.365, 9.559, 24.902], [4.234, 2.588, 21.37], [0.588, 0.81, 23.147], [3.307, 0.82, 22.952], [7.273, 0.856, 21.068], [0.612, 9.043, 18.081], [2.063, 4.303, 24.537], [8.608, 2.558, 24.91], [1.908, 0.498, 12.774], [0.599, 7.807, 23.138], [0.468, 5.982, 18.077], [8.571, 7.808, 22.937], [7.26, 7.906, 19.9], [10.519, 7.188, 19.756], [9.389, 8.85, 20.007], [0.924, 9.553, 24.954], [8.19, 1.003, 19.32], [1.727, 5.848, 13.277], [10.342, 9.427, 12.282], [3.84, 9.471, 15.424], [9.177, 3.187, 16.405], [7.044, 9.438, 21.139], [4.868, 8.105, 14.958], [1.883, 4.021, 19.808], [2.897, 0.928, 14.797], [7.438, 5.152, 13.822], [9.436, 0.414, 16.403], [0.261, 6.076, 14.616], [0.788, 6.92, 11.169], [3.249, 6.054, 19.018], [3.407, 6.298, 11.293], [5.464, 7.367, 16.462], [1.766, 10.345, 18.411], [6.561, 2.678, 18.612], [9.1, 5.723, 15.462], [8.694, 6.782, 18.671], [3.85, 4.514, 14.348], [3.737, 5.14, 16.609], [10.392, 1.938, 16.48], [9.247, 3.905, 19.069], [5.347, 7.477, 19.256], [0.543, 7.667, 15.051], [8.528, 0.695, 13.01], [7.388, 8.997, 18.162]]}, "run_times": ["melt and quench of 2 cells with the learned potential PET-MAD, 64 runs (170 atoms): 2,051 to 5,493 s each on 4 vCPUs (AMD EPYC, Intel Xeon).", "r²SCAN relaxation, 128 runs (170 atoms): 131 to 1,350 s each on 16 vCPUs (AMD EPYC, Intel Xeon).", "HSE06 single point, 4 runs (170 atoms): 487 to 845 s each on 16 vCPUs (AMD EPYC, Intel Xeon)."]}